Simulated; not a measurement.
{"film": "amorphous SiOCN with 11% H", "guest": "Co", "charge": "0", "method": "Plane-wave PAW DFT in our DFT code, at Γ, in fixed periodic cells with one added atom of the guest. Many starts were proposed by a learned potential, and r²SCAN found every structure here, with a cutoff of 330 eV, coarse grids and a held total spin. Energies are single points at those structures, with a free spin and the program's search for lower electronic states, in r²SCAN, r²SCAN+rVV10 and PBEsol at 570 eV, and in HSE06 and DD-PBE0 at 510 eV. (The cutoffs are smooth, and the program's warnings quote their upper ends, 10% higher.) Another method may prefer another site, spin or path than r²SCAN's. DD-PBE0 is PBE0 with 1/ε∞ of exact exchange, here 0.36. A full shell with a wide gap was tested for a magnetic state only in r²SCAN. There is no spin–orbit coupling, and no thermal or zero-point term. A cell's highest filled and lowest empty Kohn–Sham levels are given where they lie at the guest, shifted for its images, which can put them outside the gap.", "cells": "The film is modelled by 5 periodic cells, with no surface, which were chosen from 12 for a low energy and a wide gap. Each was built from chosen groups, with no dangling bond, by Wooten, Winer and Weaire's bond switching on our own rough springs, at a chosen 2.25 g/cm³, so its chemistry is assumed, and a deposited film has more defects. The learned potential PET-MAD-S 1.6 then relaxed each, with or without a brief anneal, and kept whichever of 40 or more local disturbances lowered it, and r²SCAN+rVV10 relaxed it to zero stress. This record uses 3 of them.", "check_against_measurements": "This film and charge haven't been checked. In the method's main check, which it missed, singly charged ions' barriers in SiO₂ and As₂Se₃ were about a quarter too low. Six looser comparisons were from 56% too low to 31% too high, and four disputed or doubtful measurements were missed by factors of 2 to 9.", "known_errors": "Cells' barriers scatter by a median 21% of their mean. A missed chain leaves a barrier too high, and a missed site too low. Searched twice as hard from another seed, 11 barriers under 2.8 eV moved by a mean of 7% (37% at worst). Higher ones are usually too high: 11 moved by a mean of 12% (39% at worst), mostly downwards. The RPA, at r²SCAN's structures, differed from 113 full shells' barriers by a mean of 4%, and VASP's r²SCAN from 14 barriers by 1%. In cells four times as large, 9 barriers at charge +1 moved by a mean of 1.4%, and 3 other saddles weren't found again. Real films have rarer and deeper traps, and other defects, than a few small cells do.", "film_alone": {"atoms_in_a_cell": {"Si": 40, "O": 40, "N": 18, "C": 10, "H": 14}, "density_g_per_cm3": 2.35, "r²SCAN_permittivity_at_Γ_as_a_median_of_three_cells": {"static": 4.79, "optical": 2.75}, "gap_at_Γ_eV": {"r²SCAN": 4.75, "r²SCAN+rVV10": 4.66, "PBEsol": 4.15, "HSE06": 5.63, "DD-PBE0": 7.36}}, "definitions": "A cell's barrier is the highest top on the lowest chain of hops found that takes the guest from its lowest site to a site at least 10 Å away, and counts from the lowest site. The search, in r²SCAN, pulled the guest from the low sites in many directions, ran elastic bands between some of them, converged the saddles that mattered, and relaxed to both sides of each. The other methods were run only at the first site and r²SCAN's one or two highest tops, so they can miss their own highest. It's that atom's own barrier, with no field and no other defect. The charge is the whole cell's, and the barrier has no correction for its images. The film's strain energy is that of its atoms as they stand, with the guest taken away, over the untouched film. Its lasting change compares the last site with the first, each emptied and relaxed. Two of the film's atoms count as bonded up to 0.33 Å over their covalent radii's sum, unless both are Si, Ge, B or P and they share two or more N, O or C neighbours. A bond is listed as broken or made only if their distance also changes by over 0.5 Å, and a metal's contacts with metals, Si or Ge aren't listed.", "this_charge's_mean_energy_over_the_stablest_at_mid-gap_eV": {"r²SCAN": 0.0, "HSE06": 0.0}, "mean_barrier_eV": {"r²SCAN": 2.42, "r²SCAN+rVV10": 2.4, "PBEsol": 2.37, "HSE06": 2.39, "DD-PBE0": 2.5}, "methods_spread_percent_of_r²SCAN's": 5, "methods_agree_on_the_cells'_order": false, "rates": {"about": "log₁₀ of the rate a second of such a move, from each method's mean barrier, with an assumed prefactor of 10¹³ a second, no field, and the film and the charge unchanged. An error of 0.2 eV is 1.5 powers of ten at 400 °C.", "100 °C": {"r²SCAN": -19.7, "r²SCAN+rVV10": -19.4, "PBEsol": -19.0, "HSE06": -19.3, "DD-PBE0": -20.8, "r²SCAN's_slowest_and_fastest_cells": [-24.0, -12.6]}, "400 °C": {"r²SCAN": -5.1, "r²SCAN+rVV10": -5.0, "PBEsol": -4.7, "HSE06": -4.9, "DD-PBE0": -5.7, "r²SCAN's_slowest_and_fastest_cells": [-7.5, -1.2]}}, "by_cell": {"cell 1": {"search": "4 paths that a learned potential proposed, 337 pulls (25 of them drawing together atoms of the film that had lost a bond) and 11 bands met 125 sites and 34 converged saddles, in 12,153 force calls, of which the last 4,038 gained little or nothing.", "barrier_eV": {"r²SCAN": 1.9, "r²SCAN+rVV10": 1.89, "PBEsol": 1.6, "HSE06": 1.82, "DD-PBE0": 1.85}, "r²SCAN": {"lowest_site": {"film's_bonds_changed": {"broken": {"Si–C": 1}}, "neighbours_Å": "C 1.88, O 1.95, Si 2.14", "guest's_Bader_charge_e": 0.13, "cell's_moment_μB": 1.0, "guest's_Hirshfeld_moment_μB": 1.16, "highest_filled_level": {"over_the_film's_valence_edge_eV": 1.75, "share_on_the_guest": 0.79}, "lowest_empty_level": {"over_the_film's_valence_edge_eV": 3.89, "share_on_the_guest": 0.85}, "film's_strain_energy_eV": 2.56, "atoms_within_3.6_Å_of_the_guest_xyz": "C -1.08 -0.96 -1.20; O 1.40 1.35 0.02; Si -0.33 -1.63 1.35; H -1.83 -0.18 -1.39; Si 0.23 -1.02 -2.47; H -1.58 -1.91 -1.05; O 0.94 0.51 -2.52; Si 2.15 1.00 -1.55; O -1.44 -1.10 2.41; H -2.33 2.17 0.61; N 1.13 -2.03 2.31; O 1.33 -2.17 -2.15; Si 1.78 2.55 1.22; O -0.93 -3.13 0.92; O 3.20 -0.23 1.29; Si 2.65 -1.75 1.59"}, "highest_top": {"distance_from_the_lowest_site_Å": 7.5, "film's_bonds_changed_since_then": {"made": {"Si–C": 1}}, "neighbours_Å": "H 1.88, C 2.00, O 2.15, Si 2.20, O 2.28, Si 2.35, N 2.48", "guest's_Bader_charge_e": 0.24, "cell's_moment_μB": 1.0, "guest's_Hirshfeld_moment_μB": 1.16, "highest_filled_level": {"over_the_film's_valence_edge_eV": 2.76, "share_on_the_guest": 0.74}, "lowest_empty_level": {"over_the_film's_valence_edge_eV": 4.15, "share_on_the_guest": 0.76}, "film's_strain_energy_eV": 2.03, "atoms_within_3.6_Å_of_the_guest_xyz": "H -0.29 -1.23 -1.39; C 0.33 -1.85 -0.69; O -0.07 1.23 1.76; Si 1.10 -1.34 1.36; O -1.56 1.34 -0.98; Si -1.12 -0.07 2.07; N -2.33 -0.40 0.75; H 1.25 -2.08 -1.24; Si 1.59 1.22 1.99; N -0.24 -1.46 2.54; O 2.13 -0.30 2.13; Si -2.86 1.10 0.01; O 2.40 1.83 0.72; Si -1.16 1.71 -2.53; O 0.37 2.21 -2.61; Si -0.56 -3.39 -0.30"}, "hops": [{"top_eV": 1.87, "neighbours_at_the_top_Å": "C 2.03, O 2.12, Si 2.14, O 2.34, O 2.34, Si 2.38", "next_site_eV": 0.61, "neighbours_there_Å": "C 1.95, Si 2.12, O 2.18", "guest_moves_Å": 2.6, "film's_largest_move_Å": 2.6, "lesser_sites_passed": 4}, {"top_eV": 1.82, "neighbours_at_the_top_Å": "O 1.94, H 1.98, O 2.15, Si 2.68", "next_site_eV": 1.06, "neighbours_there_Å": "H 1.46, C 2.01, O 2.15, N 2.20, Si 2.44", "guest_moves_Å": 4.4, "film's_largest_move_Å": 1.9, "lesser_sites_passed": 3}, {"top_eV": 1.9, "neighbours_at_the_top_Å": "H 1.88, C 2.00, O 2.15, Si 2.20, O 2.28, Si 2.35, N 2.48", "next_site_eV": 0.88, "neighbours_there_Å": "H 1.46, C 1.92, O 2.03, N 2.22, O 2.50", "guest_moves_Å": 3.5, "film's_largest_move_Å": 2.0, "lesser_sites_passed": 3}, {"top_eV": 1.84, "neighbours_at_the_top_Å": "H 1.39, C 1.94, N 2.15", "next_site_eV": 0.5, "neighbours_there_Å": "H 1.46, C 1.90, O 1.98, N 2.14", "guest_moves_Å": 0.2, "film's_largest_move_Å": 1.7, "lesser_sites_passed": 1}, {"top_eV": 1.18, "neighbours_at_the_top_Å": "H 1.52, N 1.99, O 2.17, Si 2.39", "next_site_eV": 0.41, "neighbours_there_Å": "C 1.93, N 2.12, Si 2.18, O 2.48", "guest_moves_Å": 0.7, "film's_largest_move_Å": 1.6}, {"top_eV": 1.82, "neighbours_at_the_top_Å": "O 2.06", "next_site_eV": 1.14, "neighbours_there_Å": "N 1.93, O 2.01, Si 2.25", "guest_moves_Å": 4.0, "film's_largest_move_Å": 1.6, "lesser_sites_passed": 2}], "film's_bonds_changed_at_the_end": {"made": {"Si–C": 1}}, "lasting_change_in_the_film_eV": 0.0}}, "cell 2": {"search": "16 paths that a learned potential proposed, 195 pulls and 10 bands met 134 sites and 49 converged saddles, in 9,505 force calls, of which the last 4,058 gained little or nothing.", "barrier_eV": {"r²SCAN": 2.74, "r²SCAN+rVV10": 2.71, "PBEsol": 3.33, "HSE06": 2.57, "DD-PBE0": 2.57}, "r²SCAN": {"lowest_site": {"film's_bonds_changed": {"broken": {"Si–C": 1}}, "neighbours_Å": "C 1.99, C 1.99, Si 2.12, N 2.16, Si 2.39, Si 2.54", "guest's_Bader_charge_e": 0.17, "cell's_moment_μB": 1.0, "guest's_Hirshfeld_moment_μB": 1.04, "highest_filled_level": {"over_the_film's_valence_edge_eV": 1.19, "share_on_the_guest": 0.71}, "lowest_empty_level": {"over_the_film's_valence_edge_eV": 3.03, "share_on_the_guest": 0.69}, "film's_strain_energy_eV": 1.84, "atoms_within_3.6_Å_of_the_guest_xyz": "C -0.98 -1.71 -0.25; C 0.21 1.88 0.61; Si -0.12 0.59 2.03; N -0.84 0.46 -1.93; Si -0.54 2.03 -1.14; Si -2.04 -0.67 -1.28; Si 2.15 1.36 0.11; O 1.66 -1.69 -0.99; Si 0.53 -2.70 -0.48; N -3.15 0.18 -0.20; C 2.61 0.88 -1.72; N 3.04 0.29 1.21; Si -1.86 -2.53 1.09; O 1.17 0.63 3.05; Si 2.89 -0.95 -1.74; O -0.84 -2.55 2.39"}, "highest_top": {"distance_from_the_lowest_site_Å": 8.2, "film's_bonds_changed_since_then": {"made": {"Si–C": 1}}, "neighbours_Å": "H 1.52, N 2.22, O 2.48", "guest's_Bader_charge_e": 0.37, "cell's_moment_μB": 1.0, "guest's_Hirshfeld_moment_μB": 1.26, "highest_filled_level": {"over_the_film's_valence_edge_eV": 2.71, "share_on_the_guest": 0.78}, "film's_strain_energy_eV": 1.8, "atoms_within_3.6_Å_of_the_guest_xyz": "H 0.68 0.04 1.36; N -0.51 -0.27 1.89; N 0.43 0.50 -2.12; H -0.38 1.11 -1.95; O 1.27 2.10 -0.31; H -1.89 -1.96 -0.19; Si 1.86 1.48 -1.69; H 0.69 -2.22 -2.04; Si -0.19 -1.83 2.58; Si -1.52 0.71 2.90; O 0.91 2.45 2.28; Si 1.85 2.81 1.02; O 3.16 0.57 -1.45"}, "hops": [{"top_eV": 1.17, "neighbours_at_the_top_Å": "H 2.01, C 2.02, Si 2.07, N 2.13, O 2.27, Si 2.41", "next_site_eV": 0.9, "neighbours_there_Å": "Si 2.02, H 2.04, C 2.07, O 2.18, Si 2.32, N 2.32, O 2.41", "guest_moves_Å": 2.2, "film's_largest_move_Å": 0.3, "lesser_sites_passed": 1}, {"top_eV": 1.45, "neighbours_at_the_top_Å": "C 1.93, Si 2.02, O 2.09, N 2.18", "next_site_eV": 0.74, "neighbours_there_Å": "C 1.93, N 2.12, Si 2.14, O 2.30, Si 2.46", "guest_moves_Å": 1.4, "film's_largest_move_Å": 1.3, "lesser_sites_passed": 1}, {"top_eV": 2.56, "top_is": "the highest point of a pull or a band, as no saddle converged", "neighbours_at_the_top_Å": "H 1.59, H 2.03, Si 2.13, O 2.49", "next_site_eV": 1.41, "neighbours_there_Å": "C 1.91, N 2.11, Si 2.19", "guest_moves_Å": 2.7, "film's_largest_move_Å": 1.8}, {"top_eV": 2.6, "neighbours_at_the_top_Å": "N 1.99, H 2.04", "next_site_eV": 1.36, "neighbours_there_Å": "H 1.48, N 1.89, O 2.22, N 2.37", "guest_moves_Å": 3.3, "film's_largest_move_Å": 2.4, "lesser_sites_passed": 3}, {"top_eV": 2.74, "neighbours_at_the_top_Å": "H 1.52, N 2.22, O 2.48", "next_site_eV": 2.22, "neighbours_there_Å": "N 2.04, H 2.07", "guest_moves_Å": 0.4, "film's_largest_move_Å": 2.8}, {"top_eV": 2.24, "neighbours_at_the_top_Å": "N 2.40, Si 2.42, N 2.43", "next_site_eV": 2.03, "neighbours_there_Å": "N 1.99", "guest_moves_Å": 3.4, "film's_largest_move_Å": 1.2, "lesser_sites_passed": 1}], "film's_bonds_changed_at_the_end": {"made": {"Si–C": 1}}, "lasting_change_in_the_film_eV": 0.0}}, "cell 3": {"search": "14 paths that a learned potential proposed, 200 pulls (15 of them drawing together atoms of the film that had lost a bond) and 9 bands met 139 sites and 54 converged saddles, in 10,484 force calls, of which the last 3,770 gained little or nothing.", "barrier_eV": {"r²SCAN": 2.63, "r²SCAN+rVV10": 2.59, "PBEsol": 2.17, "HSE06": 2.76, "DD-PBE0": 3.07}, "r²SCAN": {"lowest_site": {"film's_bonds_changed": {"broken": {"Si–C": 1}}, "neighbours_Å": "C 1.90, O 2.02, Si 2.18", "guest's_Bader_charge_e": 0.38, "cell's_moment_μB": 1.0, "guest's_Hirshfeld_moment_μB": 1.21, "highest_filled_level": {"over_the_film's_valence_edge_eV": 1.93, "share_on_the_guest": 0.83}, "lowest_empty_level": {"over_the_film's_valence_edge_eV": 3.46, "share_on_the_guest": 0.45}, "film's_strain_energy_eV": 2.03, "atoms_within_3.6_Å_of_the_guest_xyz": "C 0.51 -0.35 1.79; O -1.62 1.18 0.24; Si 1.74 -0.87 -0.99; H -0.18 -1.18 2.03; H 1.53 -0.71 1.98; Si -2.85 0.32 -0.47; Si 0.18 1.10 2.87; N 2.24 0.41 -2.10; O 1.51 -2.20 -1.95; O 3.15 -1.03 -0.11; O -3.28 -0.75 0.66; N -2.83 -0.52 -1.94; Si -2.27 2.18 1.48; O -1.28 1.86 2.71; O 1.04 2.41 2.38"}, "highest_top": {"distance_from_the_lowest_site_Å": 2.3, "film's_bonds_changed_since_then": {"made": {"Si–C": 1}}, "neighbours_Å": "H 1.50, O 1.95", "guest's_Bader_charge_e": 0.47, "cell's_moment_μB": 1.0, "guest's_Hirshfeld_moment_μB": 1.29, "highest_filled_level": {"over_the_film's_valence_edge_eV": 2.01, "share_on_the_guest": 0.79}, "lowest_empty_level": {"over_the_film's_valence_edge_eV": 3.83, "share_on_the_guest": 0.78}, "film's_strain_energy_eV": 2.26, "atoms_within_3.6_Å_of_the_guest_xyz": "H -0.60 1.18 -0.73; O 1.84 -0.66 -0.04; N -1.80 0.81 -0.15; Si 2.21 0.81 0.90; H 0.31 0.56 -2.47; H 0.19 0.70 2.50; Si -2.85 -0.51 -0.53; O -2.07 -1.08 -1.81; Si -2.16 1.78 1.16; C 1.22 1.05 2.62; Si 2.24 -1.76 -1.28; O 1.17 -1.56 -2.55; N 2.68 1.97 -0.33; C 0.79 1.40 -2.95; N -2.91 -1.50 0.88; O -1.07 2.77 1.81"}, "hops": [{"top_eV": 2.12, "neighbours_at_the_top_Å": "H 1.99, N 2.10, O 2.20, Si 2.20", "next_site_eV": 1.73, "neighbours_there_Å": "O 1.94, N 2.06, Si 2.37", "guest_moves_Å": 2.3, "film's_largest_move_Å": 1.0}, {"top_eV": 2.63, "neighbours_at_the_top_Å": "H 1.50, O 1.95", "next_site_eV": 1.35, "neighbours_there_Å": "H 1.45, N 1.83, H 1.85, H 1.93, O 2.40", "guest_moves_Å": 2.0, "film's_largest_move_Å": 1.7, "lesser_sites_passed": 1}, {"top_eV": 2.15, "neighbours_at_the_top_Å": "H 1.46, N 1.87, H 2.06, O 2.26", "next_site_eV": 1.3, "neighbours_there_Å": "H 1.43, N 1.98, N 2.10, N 2.12, O 2.13", "guest_moves_Å": 3.7, "film's_largest_move_Å": 3.8, "lesser_sites_passed": 1}, {"top_eV": 1.87, "neighbours_at_the_top_Å": "H 1.45, N 1.98, N 2.00, O 2.10, Si 2.31", "next_site_eV": 0.75, "neighbours_there_Å": "N 1.86, N 2.15, Si 2.15, O 2.35", "guest_moves_Å": 0.5, "film's_largest_move_Å": 2.5}, {"top_eV": 2.55, "neighbours_at_the_top_Å": "N 2.04, N 2.17, Si 2.34, Si 2.45", "next_site_eV": 1.24, "neighbours_there_Å": "C 1.90, N 2.10, Si 2.21", "guest_moves_Å": 3.3, "film's_largest_move_Å": 1.9, "lesser_sites_passed": 2}, {"top_eV": 2.6, "top_is": "the highest point of a pull or a band, as no saddle converged", "neighbours_at_the_top_Å": "Si 2.09, C 2.11, O 2.16, O 2.18, N 2.30, Si 2.40", "next_site_eV": 0.77, "neighbours_there_Å": "C 1.94, O 2.04, Si 2.15, N 2.23", "guest_moves_Å": 3.2, "film's_largest_move_Å": 2.2, "lesser_sites_passed": 1}], "film's_bonds_changed_at_the_end": {"broken": {"Si–C": 1}, "made": {"Si–C": 1}}, "lasting_change_in_the_film_eV": 0.0}}}, "doubts": ["Some of these results are doubtful; see the notes after them."], "notes_on_the_results": {"doubts": ["In the single step over the highest top in cell 2, one of the film's atoms moves 2.8 Å, and the guest only 0.4 Å. That may be what frees the guest, or a lower chain may avoid it.", "At the lowest site in cell 3, the state in DD-PBE0 has a moment of about 3 μB, but the structure was found with 1.", "In the single step over the highest top in cell 3, one of the film's atoms moves 2.6 Å, and the guest only 0.4 Å. That may be what frees the guest, or a lower chain may avoid it."]}, "run_times": ["further relaxations at one charge, in r²SCAN at the searches' cutoff, in our DFT code, 3 runs (123 atoms): 193 to 223 s each on one H100.", "a stretch of the search for hops, in r²SCAN at the searches' cutoff, in our DFT code, 6 runs (123 atoms): 1,324 to 3,736 s each on one H100.", "searches for saddles and their ends with a learned potential, and not DFT, 6 runs (123 atoms): 244 to 548 s each on one shared H100.", "saddles from proposed paths, in r²SCAN at the searches' cutoff, in our DFT code, 3 runs (123 atoms): 365 to 1,112 s each on one H100.", "bands that could complete a lower chain, in r²SCAN at the searches' cutoff, in our DFT code, 2 runs (123 atoms): 53 to 106 s each on one H100.", "single points in r²SCAN, with the search for lower states, in our DFT code, 9 runs (122 to 123 atoms): 192 to 1,815 s each on 8 vCPUs (AMD EPYC, Intel Xeon).", "single points in r²SCAN, then r²SCAN+rVV10, then PBEsol, with the search for lower states, in our DFT code, 9 runs (123 atoms): 206 to 897 s each on 8 vCPUs (AMD EPYC, Intel Xeon).", "single points in HSE06, then DD-PBE0, with the search for lower states, in our DFT code, 9 runs (123 atoms): 37 to 86 s each on one H100.", "relaxations of the film with the guest taken out, in r²SCAN at the searches' cutoff, in our DFT code, 3 runs (122 atoms): 214 to 1,562 s each on 4 vCPUs (AMD EPYC, Intel Xeon)."]}